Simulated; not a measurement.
{"formula": "YBi3Mo2O12", "space_group": "C2/c", "property": "spin–orbit splittings at the band edges", "method": {"name": "r²SCAN with spin–orbit coupling", "program": "dft", "known_error": "In our tests on 11 semiconductors with no atom heavier than tellurium, r²SCAN's split-off energies were typically 5% under the measured ones (in Carrier and Wei, arXiv:cond-mat/0403409), while its gaps are usually too narrow, and its spin splittings have had only one test against measurement (Sakano et al., arXiv:1205.3005)."}, "notes": ["The bands, and so the gap, were made self-consistent with spin–orbit coupling, with no atom moved.", "The crystal has an inversion, which with time reversal keeps every level twofold, so no band's spins are split.", "Coordinates of k are in the reciprocal axes of the conventional cell.", "The remaining notes are on the crystal's structure and ground state.", "With spin–orbit coupling a gap in r²SCAN is usually too narrow, so it needn't be nearer the real one than the gap without."], "caution": "The crystal's structure or ground state is in some doubt; see the notes after the results.", "values": {"r²SCAN_gap_without_the_coupling_eV": 3.17, "r²SCAN_gap_with_the_coupling_eV": 3.01, "valence_top_at": "near k = (0.67, 0, −0.54)", "conduction_bottom_at": "near k = (0.13, 0, −0.46)", "valence_spin_splitting_meV": 0, "valence_spin_splitting_coefficient_α_eV_Å": 0, "conduction_spin_splitting_meV": 0, "conduction_spin_splitting_coefficient_α_eV_Å": 0}, "structure": {"cell": {"a": 17.039, "b": 11.564, "c": 5.514, "beta": 106.67}, "sites": [["Y", "4e", 0, 0.1066, 0.25], ["Bi", "4e", 0, 0.6549, 0.25], ["Bi", "8f", 0.1589, 0.115, 0.934], ["Mo", "8f", 0.1654, 0.3701, 0.4148], ["O", "8f", 0.0569, 0.2126, 0.0098], ["O", "8f", 0.0883, 0.0193, 0.5908], ["O", "8f", 0.0937, 0.4583, 0.205], ["O", "8f", 0.1083, 0.2798, 0.5783], ["O", "8f", 0.2183, 0.2891, 0.241], ["O", "8f", 0.2419, 0.4528, 0.6323]], "relaxed_in": "r²SCAN", "starting_structure": "a guess, made by putting other elements into another crystal's structure, and relaxing or resizing it with learned potentials"}, "ground_state": {"method": "r²SCAN", "program": "dft", "energy_above_hull_meV_per_atom": 0, "magnetic_order": "none"}, "notes_on_the_results": {"notes": ["Without the coupling, neither edge is a threefold level that lies clear of the other bands, so no split-off energy is given.", "The remaining notes are on the crystal's structure and ground state.", "The ground state's band edges weren't searched for again with spin–orbit coupling, so its gap with that may be too wide.", "Without spin–orbit coupling, a wide gap in r²SCAN of an oxide of Bi is typically within about 10% of the measured edge of absorption."]}, "run_times": {"this_property": ["r²SCAN+SOC single point with band energies (36 atoms, 24 k-points, with a search for the band edges over many further k-points): 48 s on 16 vCPUs (AMD EPYC)."]}}